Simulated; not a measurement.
{"formula": "BaTiO3", "space_group": "P4mm", "property": "a calculation that gave no result", "of": {"calculation": "band gap's change with temperature"}, "method": {"name": "the non-adiabatic theory of Allen, Heine and Cardona, with r²SCAN's electrons and harmonic phonons from displaced atoms in a supercell", "program": "VASP 6.6.1, and our DFT code for the ground state and the response to a field"}, "notes": ["The remaining notes are on the crystal's structure and ground state.", "The gap in r²SCAN is typically 20 to 30% too narrow, by our tests."], "structure": {"cell": {"a": 3.972, "c": 4.113}, "sites": [["Ba", "1a", 0, 0, 0], ["Ti", "1b", 0.5, 0.5, 0.4819], ["O", "1b", 0.5, 0.5, 0.0391], ["O", "2c", 0.5, 0, 0.5221]], "relaxed_in": "r²SCAN", "starting_structure": "a measured one from the Crystallography Open Database"}, "ground_state": {"method": "r²SCAN", "program": "our DFT code", "energy_above_hull_meV_per_atom": 0, "magnetic_order": "none"}, "notes_on_the_results": {"notes": ["In r²SCAN it has an imaginary phonon, of 5i meV, away from Γ, so there are no harmonic vibrations to average over. So soft a mode depends on the functional and the meshes, and needn't mean that the crystal distorts."]}, "run_times": {"this_calculation": ["Our DFT code, r²SCAN single point (5 atoms, 250 k-points): 3 s on 4 vCPUs (AMD EPYC).", "Our DFT code, r²SCAN DFPT permittivity and Born charges with their ground state (5 atoms, 250 k-points, 360-point k-mesh for the field's response in a reduced basis): 79 s on 4 vCPUs (AMD EPYC).", "The learned potential PET-OMAD, relaxation, and quasi-harmonic phonons in supercells (5-atom unit cell): 49 s on 4 vCPUs (Intel Xeon).", "The learned potential PET-MAD, relaxation, and quasi-harmonic phonons in supercells (5-atom unit cell): 81 s on 4 vCPUs (Intel Xeon)."]}}